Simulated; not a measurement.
{"formula": "Eu2Ir3Ga9", "space_group": "Cmcm", "property": "orbital make-up of the electronic states", "method": {"name": "r²SCAN, with Löwdin's projections of the states", "program": "our DFT code", "known_error": "In our tests on 61 crystals, our DFT code and VASP agreed within 0.05 eV on a centre and 1 point on a share nine times in ten, but another choice of orbitals often changes a share by 10 to 60% of itself, and typically moves a centre by 0.1 eV, or by 0.3 for an early metal's d and 0.7 for a metal's p."}, "notes": ["Our DFT code projects the states on free atoms' orbitals, made orthogonal by Löwdin's method, and our own script averages over energy, so counts and shares are approximate.", "A shell's centre is the mean energy of the middle 80% of its filled states, over all its element's atoms, and its marks are the means around their 10% and 90% points. Its count includes its share of the bonds, so a formally empty shell has one too.", "Energies are from the Fermi level, and states are counted down to −12 eV, or −17 for Eu 5d, Ga 4s and Ga 4p. A shell may have gaps between its marks, so its centre is a mean and needn't be a level. Weight in a distant band can pull a mark far out, and the centre too.", "Densities of states are of both spins, and are converged to about 5%, except beside narrow peaks and in dips. Those at the Fermi level are averaged over about 0.1 eV, so beside a steep edge they take in its tail.", "The rest of the states lies in shells that aren't named, such as most elements' outer s, or in no orbital, as between the atoms. Most metals' empty p shells aren't projected on, so their neighbours' counts and shares take in part of that weight.", "The d shell of Eu is wide enough to take in part of the neighbours' states, so its weight in the filled states and at the Fermi level can be too high.", "These states are calculated without spin–orbit coupling, which would split Eu 4f and Ir 5d.", "The remaining notes are on the crystal's structure and ground state.", "r²SCAN puts Eu's filled 4f levels too high, which narrows the gap of a compound of divalent Eu or closes it, and its volume can be 5% too small. It also binds trivalent Eu too weakly, by about 0.6 eV for each Eu atom beyond its usual error, in our test against measurement.", "r²SCAN can choose the wrong magnetic order in a metal."], "values": {"filled_shells": {"Eu 5d": {"electrons_per_atom": 2.1, "centre_eV": -3.27, "lower_mark_eV": -7.9, "upper_mark_eV": -0.5}, "Eu 4f": {"electrons_per_atom": 6.7, "centre_eV": -0.36, "lower_mark_eV": -0.6, "upper_mark_eV": -0.2}, "Ir 5d": {"electrons_per_atom": 8.0, "centre_eV": -2.89, "lower_mark_eV": -5.1, "upper_mark_eV": -1.3}, "Ga 4s": {"electrons_per_atom": 1.0, "centre_eV": -6.65, "lower_mark_eV": -10.0, "upper_mark_eV": -2.4}, "Ga 4p": {"electrons_per_atom": 2.0, "centre_eV": -3.71, "lower_mark_eV": -8.5, "upper_mark_eV": -0.8}}, "states_at_the_fermi_level_per_eV_per_atom": 0.48, "mean_states_per_eV_per_atom_in_ranges_from_the_fermi_level": {"−1.5 to 0 eV": 1.08, "−0.3 to 0 eV": 1.45, "0 to 0.3 eV": 0.41, "0 to 1.5 eV": 0.19}, "shares_at_the_fermi_level_percent": {"Eu 4f": 31, "Ga 4p": 31, "Ir 5d": 17, "Eu 5d": 15, "Ga 4s": 4, "the rest": 3}, "states_at_the_fermi_level_per_eV_per_atom_of_its_element": {"Eu 5d": 0.49, "Eu 4f": 1.05, "Ir 5d": 0.38, "Ga 4s": 0.028, "Ga 4p": 0.23}}, "structure": {"cell": {"a": 13.029, "b": 7.568, "c": 9.688}, "sites": [["Eu", "8g", 0.1647, 0.1672, 0.25], ["Ir", "4a", 0, 0, 0], ["Ir", "8e", 0.3294, 0, 0], ["Ga", "4c", 0, 0.8701, 0.25], ["Ga", "8f", 0, 0.3358, 0.0608], ["Ga", "8g", 0.1033, 0.5611, 0.25], ["Ga", "16h", 0.1654, 0.1688, 0.574]], "relaxed_in": "r²SCAN", "starting_structure": "a calculated one from the Materials Project"}, "ground_state": {"method": "r²SCAN", "program": "our DFT code", "energy_above_hull_meV_per_atom": 0, "magnetic_order": "antiferromagnetic"}, "notes_on_the_results": {"notes": ["Within 1.5 eV of the Fermi level the density of states, per eV and atom and averaged over about 0.1 eV, is highest (3.07) at −0.30 eV. It stays above half of that from −0.53 to −0.18 eV. Within 1.5 eV of the Fermi level it is lowest (0.063) at +1.35 eV."]}, "run_times": {"this_property": ["Our DFT code, r²SCAN single point with density of states (28 atoms, 144 k-points, 700-point k-mesh for the density of states, spin-polarised): 15 min on 16 vCPUs (AMD EPYC)."]}}